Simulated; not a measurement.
{"reaction": "Rh(OAc)3 + NH3 → Rh(NH2)(OAc)2 + AcOH", "what": "Exchange of OAc in tris(acetato)rhodium with NH3, in the gas", "ligands": {"OAc": "acetato", "NH2": "amido"}, "about": "Each species is calculated as one uncharged molecule in vacuum, in its lowest form found, whatever its form in a real solid, liquid or vapour. Molecules are chosen to fill series, and some have never been made.", "series": ["Exchange of X in RhX3 with NH3, in the gas"], "method": {"program": "The DFT code, in Gaussian basis sets, with all electrons and scalar relativity (X2C).", "structures": "Shapes, conformers and spins were searched with the learned potential OrbMol-v2. The lowest few of each spin were then relaxed in PBE0-D3(BJ), which also gave the harmonic vibrations. That used x2c-TZVPPall on C and H, and the energies' basis on other atoms.", "energies": "Single points on those structures, each with a search for lower electronic states, in x2c-TZVPPall (quadruple zeta from K on) with added diffuse functions, and with no counterpoise correction. Open shells are unrestricted, and so is a singlet where that lowers it. Each species has the spin that is lowest in ωB97M-V, which is the main method. ωB97M(2) is a double hybrid. Its second-order term can fail badly for a partly filled d shell, above all in the first row.", "CCSD(T)": "On restricted Hartree–Fock orbitals, in x2c-TZVPPall, plus MP2's change on going to x2c-QZVPPall with added diffuse functions. Hf to Hg instead have cc-pwCVTZ-PP and cc-pwCVQZ-PP, with core potentials. The valence is correlated, with any shells just under it, and the rest is frozen. It isn't extrapolated to a complete basis.", "thermal_terms": "An ideal gas at 1 bar, of rigid rotors with PBE0-D3(BJ)'s unscaled harmonic vibrations. The entropy of modes under about 100 cm⁻¹ is damped by Grimme's formula. Only one conformer counts, so entropies and free energies of floppy molecules are rough. All the methods share these terms, and the spin–orbit shift.", "charges_and_bond_orders": "Intrinsic charges and spin populations come from the DFT code's own form of intrinsic atomic orbitals, and bond orders are Wiberg–Mayer indices in similar orbitals.", "spin_orbit_coupling": "Its shift is that of self-consistent two-component PBE0, in a triple-zeta basis with spin–orbit core potentials on heavy atoms. A light degenerate radical has its first-order lowering instead, and a free F, Cl or Br atom has its hydride's shift plus that lowering (an atom's from the DFT code's built-in PBE atom)."}, "check_against_measurements": "This reaction counts as unchecked, as the check had too few cases like it. On 30 measured exchange enthalpies (nearly all the mean, per ligand, of replacing all of a centre's halides, methyls or hydrides with HF or water), ωB97M-V is off by a mean of 5 kJ/mol (11%), and passes the marks that were set beforehand.", "check_of_the_search": "Of 139 random reactions that were searched again, with 2.5 times the effort and other random starts, 0 of 263 species and 2 of 32 saddles came out over 4 kJ/mol lower. The largest fall in a barrier was 41 kJ/mol (13%). The reaction enthalpies moved by a mean of 0.1 kJ/mol (0.04%). That leaves out 1 whose repeat hadn't ended.", "products_less_reactants": {"enthalpy_at_298_K_kJ_per_mol": {"ωB97M-V": 107.1, "PBE0-D3(BJ)": 95.9, "r²SCAN-D4": 102.1, "ωB97M(2)": 105.2, "CCSD(T)": 98.2}, "agreement": "The 5 values agree on its sign. They span 11 kJ/mol, or 10% of ωB97M-V's.", "its_parts_kJ_per_mol": {"ωB97M-V electronic energy": 106.5, "spin–orbit shift": 0.0, "PBE0-D3(BJ) zero-point energy": 3.6, "heating to 298 K": -3.0}, "PBE0-D3(BJ)_entropy_at_298_K_J_per_mol_K": 48, "ωB97M-V_Gibbs_energy_at_1_bar_kJ_per_mol": {"298 K": 93, "500 K": 82, "700 K": 72}, "D3(BJ)_dispersion's_part_of_PBE0's_value_kJ_per_mol": 3.7}, "barrier": {"path": "One step, in the reactant's spin, in which one molecule of the co-reactant binds to the centre, and passes a hydrogen to the leaving ligand's donor atom. No other mechanism was searched, and one may be faster. Any complex of the two reactants isn't calculated here. Where a Lewis acid meets a base such as NH3 or H2O, the barrier from their complex can be higher by 100 kJ/mol or more.", "no_result": "In 32 tries the learned potential OrbMol-v2 found no saddle point that joins these reactants and products. That doesn't show that there is none."}, "species": [{"species": "Rh(OAc)3", "name": "tris(acetato)rhodium", "formula": "C6H9O6Rh", "spin": "singlet", "spins_tried": ["singlet", "triplet", "quintet"], "starts_relaxed": {"by the learned potential": 46, "by DFT, until clearly higher": 3}, "in_PBE0-D3(BJ)": {"bonds_to_the_centre": [{"ligand": "OAc", "count": 3, "binds": "by 2 of its 2 possible donor atoms", "distances_Å": {"Rh–O": [2.041, 2.042]}, "sum_of_those_bonds'_orders": 0.83, "ligand's_intrinsic_charge_e": -0.39}], "angles_degrees": {"O–Rh–O": [64, 87, 88, 105, 165]}, "centre's_charge_e": {"intrinsic": 1.17, "Bader": 1.41}, "dipole_moment_D": 0.14, "highest_filled_level_eV": -7.24, "orbital_gap_eV": 5.6, "zero_point_energy_kJ_per_mol": 412.3, "entropy_at_298_K_J_per_mol_K": 497, "strongest_harmonic_infrared_bands_[cm⁻¹,km/mol]": [[711, 298], [1444, 176], [1540, 975], [1550, 220], [1573, 145]], "atoms_Å": "Rh 0.000 0.000 0.000; O 1.552 -0.962 -0.913; C 1.570 -0.072 -1.816; C 2.563 -0.099 -2.919; O 0.710 0.853 -1.713; H 2.783 -1.128 -3.197; H 3.487 0.364 -2.566; H 2.193 0.464 -3.773; O -0.205 -0.922 1.809; C 0.774 -0.255 2.260; C 1.275 -0.437 3.645; O 1.318 0.560 1.456; H 1.614 0.517 4.045; H 0.498 -0.868 4.273; H 2.128 -1.118 3.621; O -1.657 -0.544 -1.061; C -2.341 0.321 -0.436; C -3.795 0.493 -0.678; O -1.720 1.015 0.424; H -4.096 1.512 -0.445; H -4.338 -0.188 -0.019; H -4.037 0.240 -1.708"}}, {"species": "NH3", "name": "ammonia", "formula": "H3N", "smiles": "N", "spin": "singlet"}, {"species": "Rh(NH2)(OAc)2", "name": "bis(acetato)(amido)rhodium", "formula": "C4H8NO4Rh", "spin": "singlet", "spins_tried": ["singlet", "triplet", "quintet"], "electronic_energies_of_other_low_spins_over_this_one_kJ_per_mol": {"triplet": {"ωB97M-V": 32.1, "PBE0-D3(BJ)": 25.1, "r²SCAN-D4": 27.8, "ωB97M(2)": 50.6}}, "starts_relaxed": {"by the learned potential": 74, "by DFT, until clearly higher": 5}, "in_PBE0-D3(BJ)": {"bonds_to_the_centre": [{"ligand": "NH2", "count": 1, "distances_Å": {"Rh–N": 1.827}, "bond_order": 1.12, "relaxed_force_constant_N_per_m": 399, "ligand's_intrinsic_charge_e": -0.16}, {"ligand": "OAc", "count": 2, "binds": "by 2 of its 2 possible donor atoms", "distances_Å": {"Rh–O": [2.063, 2.077]}, "sum_of_those_bonds'_orders": 0.76, "ligand's_intrinsic_charge_e": -0.43}], "angles_degrees": {"N–Rh–O": [95, 140], "O–Rh–O": [63, 80, 109, 171]}, "centre's_charge_e": {"intrinsic": 1.03, "Bader": 1.24}, "dipole_moment_D": 0.26, "highest_filled_level_eV": -6.64, "orbital_gap_eV": 4.18, "zero_point_energy_kJ_per_mol": 343.7, "entropy_at_298_K_J_per_mol_K": 452, "strongest_harmonic_infrared_bands_[cm⁻¹,km/mol]": [[674, 242], [690, 139], [1446, 119], [1536, 593], [1562, 208]], "atoms_Å": "Rh 0.000 0.000 0.000; N 0.345 -1.769 -0.299; H -0.195 -2.349 -0.929; H 1.099 -2.278 0.145; O 0.880 0.032 1.865; C 0.034 0.887 2.262; C 0.075 1.435 3.644; O -0.847 1.247 1.430; H -0.119 0.629 4.355; H -0.668 2.219 3.766; H 1.073 1.823 3.850; O 0.254 1.846 -0.914; C -0.495 1.477 -1.864; C -0.853 2.399 -2.974; O -0.944 0.295 -1.811; H -1.758 2.944 -2.694; H -1.058 1.836 -3.882; H -0.056 3.121 -3.135"}}, {"species": "AcOH", "name": "acetic acid", "formula": "C2H4O2", "smiles": "CC(=O)O", "spin": "singlet"}], "run_times": ["search over shapes, conformers and spins, with the learned potential OrbMol-v2, 4 runs (4 to 22 atoms): 11 to 310 s each on 4 vCPUs (AMD EPYC).", "PBE0-D3(BJ) relaxations and vibrations, in the DFT code (22 atoms): 448 s on 16 vCPUs (AMD EPYC).", "single points in four functionals, with PBE0's charges and bond orders, in the DFT code (22 atoms): 401 s on 16 vCPUs (AMD EPYC).", "PBE0-D3(BJ) relaxations and vibrations, in the DFT code, 2 runs (4 to 8 atoms): 7 to 30 s each on 4 vCPUs (AMD EPYC).", "single points in four functionals, with PBE0's charges and bond orders, in the DFT code, 2 runs (4 to 8 atoms): 15 to 25 s each on 4 vCPUs (AMD EPYC).", "PBE0-D3(BJ) relaxations and vibrations, in the DFT code (18 atoms): 1,030 s on 8 vCPUs (AMD EPYC).", "single points in four functionals, with PBE0's charges and bond orders, in the DFT code, 2 runs (18 atoms): 243 to 526 s each on 8 vCPUs (AMD EPYC).", "PBE0 single points without and with spin–orbit coupling, in the DFT code, 2 runs (18 to 22 atoms): 34 to 35 s each on 8 vCPUs (AMD EPYC).", "CCSD(T) in a triple-zeta basis, and MP2 in a quadruple-zeta one, in the DFT code (22 atoms): 48 s on one H200.", "PBE0 single points without and with spin–orbit coupling, in the DFT code, 2 runs (4 to 8 atoms): 3 to 4 s each on 4 vCPUs (AMD EPYC).", "CCSD(T) in a triple-zeta basis, and MP2 in a quadruple-zeta one, in the DFT code (4 atoms): 3 s on 4 vCPUs (AMD EPYC).", "CCSD(T) in a triple-zeta basis, and MP2 in a quadruple-zeta one, in the DFT code (18 atoms): 451 s on 32 vCPUs (AMD EPYC).", "CCSD(T) in a triple-zeta basis, and MP2 in a quadruple-zeta one, in the DFT code (8 atoms): 10 s on 8 vCPUs (AMD EPYC).", "search for the saddle point, with the learned potential OrbMol-v2 (26 atoms): 740 s on 4 vCPUs (AMD EPYC)."]}